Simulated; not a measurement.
{"formula": "LuY3O6", "space_group": "C2", "property": "band gap under pressure", "method": {"name": "r²SCAN, from cells of slightly less and more volume with the shape and atoms relaxed, at 0 K", "program": "dft", "known_error": "In our tests of r²SCAN on nine mostly stiff crystals without moments, the gap's dE/d ln V was on average 1.0 eV from the measured one and its dE/dP 7 meV per GPa, though a soft crystal's error per GPa can be many times that."}, "notes": ["The remaining notes are on the crystal's structure and ground state.", "The gap in r²SCAN is typically 20 to 30% too narrow, by our tests."], "values": {"gap_slope_with_pressure_meV_per_GPa": 20.7, "gap_slope_with_log_volume_eV": -3.16, "least_direct_gap_slope_with_log_volume_eV": -3.16, "hydrostatic_bulk_modulus_GPa": 153}, "structure": {"cell": {"a": 14.913, "b": 10.548, "c": 10.543, "beta": 134.99}, "sites": [["Lu", "2a", 0, 0, 0], ["Lu", "2a", 0, 0.498, 0], ["Lu", "4c", 0.249, 0.2819, 0.2166], ["Y", "2b", 0, 0.0636, 0.5], ["Y", "2b", 0, 0.5656, 0.5], ["Y", "4c", 0.0009, 0.2808, 0.2478], ["Y", "4c", 0.0005, 0.7827, 0.7504], ["Y", "4c", 0.2174, 0.5319, 0.4671], ["Y", "4c", 0.2187, 0.0319, 0.969], ["Y", "4c", 0.249, 0.7819, 0.2809], ["O", "4c", 0.0959, 0.6501, 0.2038], ["O", "4c", 0.0981, 0.4119, 0.4879], ["O", "4c", 0.0995, 0.1517, 0.995], ["O", "4c", 0.1017, 0.9104, 0.7087], ["O", "4c", 0.128, 0.9249, 0.2778], ["O", "4c", 0.1285, 0.423, 0.9793], ["O", "4c", 0.1301, 0.1409, 0.4787], ["O", "4c", 0.1305, 0.6427, 0.7814], ["O", "4c", 0.1395, 0.8818, 0.0202], ["O", "4c", 0.1409, 0.1842, 0.7626], ["O", "4c", 0.1417, 0.3798, 0.2587], ["O", "4c", 0.1432, 0.6863, 0.5239]], "relaxed_in": "r²SCAN", "starting_structure": "a guess, made by putting other elements into another crystal's structure, and relaxing or resizing it with learned potentials"}, "ground_state": {"method": "r²SCAN", "program": "dft", "energy_above_hull_meV_per_atom": 2, "band_gap_eV": 4.5, "magnetic_order": "none"}, "notes_on_the_results": {"notes": ["With 2% less and more volume (steps of 0.02 in ln V), and the shape and atoms relaxed, the pressure changes by +3.18 and −2.92 GPa, which is a bulk modulus of 153 GPa. Each 1% of volume changes a by 0.34%, b by 0.33% and c by 0.34%, and the angles too.", "The r²SCAN gap changes by +62 meV when squeezed and by −64 meV when stretched, so dE/d ln V is −3.16 eV and dE/dP is 20.7 meV per GPa.", "The least direct gap changes by +62 meV when squeezed and by −64 meV when stretched, so its dE/d ln V is −3.16 eV and its dE/dP is 20.7 meV per GPa."]}, "run_times": {"this_property": ["r²SCAN relaxation in a fixed cell, 7 runs (40 atoms, 4×4×4 k-mesh): from 34 s (3 steps) to 93 s (4 steps) on 16 vCPUs (AMD EPYC), summing to 8.5 min.", "r²SCAN single point with band energies, 3 runs (40 atoms, 24 k-points, bands at 15 k-points): 21 to 28 s each on 16 vCPUs (AMD EPYC), summing to 72 s.", "Together these used 2.6 vCPU-hours."]}}